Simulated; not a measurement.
{"formula": "Fr2LiCmI6", "space_group": "Fm-3m", "property": "relaxed structure and formation energy", "method": {"name": "r²SCAN+rVV10", "program": "dft", "known_error": "On compounds of Pa to Cm in our tests, with or without rVV10, it missed over 50 measured formation enthalpies by 0.07 to 0.08 eV per atom and 147 volumes by 2.2% on average."}, "notes": ["DFT took every step of the relaxation. No distortion of lower symmetry was looked for, except any that an order of spins or orbitals brings, so the crystal may be unstable against one.", "The values with spin–orbit coupling rest on a further run, with no atom moved and the spins started along c. All the others leave it out. With Pa to Cm we haven't tested the coupling's effect on the formation energy against measurement, and it can differ much between functionals and between programs.", "The hull is built from a list of measured and predicted phases of these elements, in the same method. Most of those were relaxed by a learned potential and then loosely by DFT, which in a few left the potential's cell as it was.", "The density takes Cm's mass number as 247.", "Our list of phases has no other structure of this formula, so none was compared.", "Nearly all the compounds of Cm and Fr from which the hull is built are copies of like elements' compounds, so a missing competing phase is likelier than usual.", "Francium and curium have no stable isotopes, so this crystal is radioactive.", "Its gap is called direct or indirect in the zone of the magnetic cell, which is twice as large as the crystal's primitive cell and folds its bands.", "The gap of a halide in r²SCAN+rVV10 is typically 25 to 35% too narrow, by our tests.", "With spin–orbit coupling a gap in r²SCAN+rVV10 is usually too narrow, so it needn't be nearer the real one than the gap without.", "r²SCAN+rVV10 can choose the wrong magnetic order, or give one to a crystal that really has none."], "caution": "Some of these results are doubtful; see the notes after them.", "values": {"formation_energy_eV_per_atom": -1.619, "energy_above_hull_meV_per_atom": 0, "band_gap_eV": 2.79, "gap_is_direct": true, "least_direct_gap_eV": 2.79, "density_g_per_cm3": 5.64, "volume_Å3_per_atom": 43.02, "magnetic_order": "antiferromagnetic", "kind_of_order_is_decided_in_this_method": false, "net_moment_μB_per_formula_unit": 0.0, "formation_energy_with_spin_orbit_eV_per_atom": -1.598, "band_gap_with_spin_orbit_eV": 2.42, "dimensions_of_bonding": 3, "is_polar": false, "nearest_neighbours_Å": {"Li–I": 2.94, "Cm–I": 3.05, "Fr–I": 4.24}, "neighbours": {"Fr": "12 I at 4.24 Å [FrI₁₂ cuboctahedron]", "Li": "6 I at 2.94 Å [LiI₆ octahedron]", "Cm": "6 I at 3.05 Å [CmI₆ octahedron]", "I": "1 Li at 2.94 Å, 1 Cm at 3.05 Å and 4 Fr at 4.24 Å"}, "lowest_mixture_of_other_formulas": [{"formula": "Fr3Cm2I9", "space_group": "P6_3/mmc", "share_of_atoms": 0.467, "formation_energy_eV_per_atom": -1.655, "structure_is_by_analogy": true}, {"formula": "Fr3CmI6", "space_group": "P4_2/m", "share_of_atoms": 0.333, "formation_energy_eV_per_atom": -1.702, "structure_is_by_analogy": true}, {"formula": "LiI", "space_group": "Fm-3m", "share_of_atoms": 0.2, "formation_energy_eV_per_atom": -1.365, "structure_is_from": "the Materials Project"}], "energy_above_that_mixture_meV_per_atom": -7}, "structure": {"cell": {"a": 11.983}, "sites": [["Fr", "8c", 0.25, 0.25, 0.25], ["Li", "4a", 0, 0, 0], ["Cm", "4b", 0.5, 0.5, 0.5], ["I", "24e", 0.2455, 0, 0]], "relaxed_in": "r²SCAN+rVV10", "before_relaxation": {"source": "a guess, made by putting other elements into another crystal's structure, with its cell estimated from like compounds, by learned potentials and a fit to DFT's volumes", "space_group": "Fm-3m", "cell": {"a": 12.245}, "sites": [["Fr", "8c", 0.25, 0.25, 0.25], ["Li", "4a", 0, 0, 0], ["Cm", "4b", 0.5, 0.5, 0.5], ["I", "24e", 0.2487, 0, 0]]}}, "notes_on_the_results": {"notes": ["Through its 6 I, Li shares corners with 6 Cm. Through its 6 I, Cm shares corners with 6 Li. That count leaves out Fr.", "The formation energy is relative to bcc Fr (a calculated form, as the solid has never been made), bcc Li, antiferromagnetic distorted double hcp Cm and solid I₂.", "The relaxed crystal is itself among the listed phases, one built by analogy with a form of Cs₂LiYI₆.", "The magnetic order is undecided, since the lowest states are too close to rank with confidence. The spins lie 8.5 Å or more apart and hardly couple, so they would be paramagnetic at all but the lowest temperatures.", "Its band edges weren't searched for again with spin–orbit coupling, so its gap with that may be too wide."]}, "run_times": {"relaxation_and_ground_state": ["r²SCAN+rVV10 single point, 5 runs (spin-polarised): from 40 s (10 atoms, 16 k-points, light settings) to 2.0 min (20 atoms, 16 k-points, light settings) on 4 vCPUs (Intel Xeon), summing to 6.3 min.", "r²SCAN+rVV10 relaxation, 4 runs (spin-polarised): from 55 s (10 atoms, 128 k-points, 2 steps) to 2.0 min (20 atoms, 64 k-points, 2 steps) on 16 vCPUs (Intel Xeon), summing to 5.5 min.", "r²SCAN+rVV10 single point with band energies, 3 runs (20 atoms, spin-polarised): from 86 s (64 k-points, bands at 15 k-points) to 3.2 min (64 k-points, bands at 4 k-points) on 16 vCPUs (Intel Xeon), summing to 6.8 min.", "r²SCAN+rVV10+SOC single point with band energies (20 atoms, 8 k-points, bands at 7 k-points): 11 min on 16 vCPUs (Intel Xeon).", "Together these used 6.7 vCPU-hours."]}}